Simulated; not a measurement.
{"formula": "WMo", "space_group": "P4/nmm", "property": "relaxed structure and formation energy", "method": {"name": "r²SCAN", "program": "dft", "known_error": "On alloys and other crystals with few anions or none in our tests, it missed measured formation enthalpies by 0.05 eV per atom and volumes by 1.5% on average. Its competing phases and elements may have used one too. Put on one zero, their energies agreed within 0.13 meV per atom in nine of ten, but about one magnetic run in fifty ended in another state."}, "notes": ["A learned potential took the relaxation's first steps, and DFT finished it. No distortion of lower symmetry was looked for, except any that an order of spins or orbitals brings, so the crystal may be unstable against one.", "The values with spin–orbit coupling rest on a further run, with no atom moved. All the others leave it out.", "The hull is built from a list of measured and predicted phases of these elements, in the same method. Most of those were relaxed by a learned potential and then loosely by DFT, which in a few left the potential's cell as it was.", "In our tests the cohesive energies of 22 transition metals missed by 0.4 eV per atom on average, and a compound carries its elements' errors in proportion.", "The states at the Fermi level are averaged over about 0.1 eV.", "A label such as W1 counts that element's sites, in the structure's order.", "The formation energy is relative to bcc W and bcc Mo."], "caution": "Some of these results are doubtful; see the notes after them.", "structure": {"origin_choice": 2, "cell": {"a": 4.469, "c": 6.321}, "sites": [["W", "2a", 0.75, 0.25, 0], ["W", "2c", 0.25, 0.25, 0.2512], ["Mo", "2b", 0.75, 0.25, 0.5], ["Mo", "2c", 0.25, 0.25, 0.7499]], "relaxed_in": "r²SCAN", "before_relaxation": {"source": "a calculated one from the Alexandria database", "space_group": "P4/nmm", "origin_choice": 2, "cell": {"a": 4.482, "c": 6.369}, "sites": [["W", "2a", 0.75, 0.25, 0], ["W", "2c", 0.25, 0.25, 0.2512], ["Mo", "2b", 0.75, 0.25, 0.5], ["Mo", "2c", 0.25, 0.25, 0.75]]}}, "values": {"formation_energy_eV_per_atom": -0.001, "energy_above_hull_meV_per_atom": 7, "cohesive_energy_eV_per_atom": 6.8, "band_gap_eV": 0.0, "states_at_fermi_level_per_eV_per_atom": 0.49, "unenhanced_sommerfeld_coefficient_mJ_per_K2_per_mol_of_atoms": 1.16, "density_g_per_cm3": 14.72, "volume_Å3_per_atom": 15.78, "magnetic_order": "none", "formation_energy_with_spin_orbit_eV_per_atom": 0.007, "band_gap_with_spin_orbit_eV": 0.0, "states_at_fermi_level_with_spin_orbit_per_eV_per_atom": 0.47, "dimensions_of_bonding": 3, "is_polar": false, "nearest_neighbours_Å": {"W–Mo": 2.73, "Mo–Mo": 2.74}, "neighbours": {"W1": "6 Mo (4 at 2.74 and 2 at 3.16 Å) and 8 W (4 at 2.74 and 4 at 3.16 Å)", "W2": "10 Mo (4 at 2.73 and 6 at 3.15 to 3.17 Å) and 4 W at 2.74 Å", "Mo1": "6 W (4 at 2.73 and 2 at 3.16 Å) and 8 Mo (4 at 2.74 and 4 at 3.16 Å)", "Mo2": "4 Mo at 2.74 Å and 10 W (4 at 2.74 and 6 at 3.15 to 3.17 Å)"}, "lowest_mixture_of_other_formulas": [{"formula": "WMo3", "space_group": "Fm-3m", "share_of_atoms": 0.6, "formation_energy_eV_per_atom": -0.002, "structure_is_from": "OQMD"}, {"formula": "W7Mo", "space_group": "R-3m", "share_of_atoms": 0.4, "formation_energy_eV_per_atom": -0.003, "structure_is_from": "Alexandria"}], "energy_above_that_mixture_meV_per_atom": 2}, "notes_on_the_results": {"notes": ["The crystal lies 7 meV per atom above another structure of this formula, one from OQMD in space group Pm-3m. That structure has a formation energy of −0.008 eV per atom and 15.8 Å³ per atom, and is listed with 2 atoms in its primitive cell. On its own mesh of k-points, that structure's gap is zero in r²SCAN.", "No lower state came from starting with parallel or opposed spins."]}, "run_times": {"relaxation_and_ground_state": ["The learned potential PET-MAD, first guess at the structure, which DFT may not use (8 atoms): 19 s on 4 vCPUs (AMD EPYC).", "r²SCAN single point, 11 runs: from 9 s (8 atoms, 256 k-points, light settings) to 36 s (16 atoms, 128 k-points, spin-polarised, light settings) on 4 vCPUs (AMD EPYC), summing to 3.1 min.", "r²SCAN relaxation (8 atoms, 294 k-points, 6 steps): 15 s on 4 vCPUs (AMD EPYC).", "r²SCAN relaxation (8 atoms, 720 k-points, 6 steps): 10 s on 16 vCPUs (AMD EPYC).", "r²SCAN single point with band energies (8 atoms, 392 k-points, bands at 186 k-points): 20 s on 4 vCPUs (AMD EPYC).", "r²SCAN single point with density of states (8 atoms, 245 k-points, 1,960-point k-mesh for the density of states): 11 s on 4 vCPUs (AMD EPYC).", "r²SCAN+SOC single point with density of states (8 atoms, 245 k-points, 1,960-point k-mesh for the density of states): 18 s on 16 vCPUs (AMD EPYC).", "Together these used 24 vCPU-minutes."]}}